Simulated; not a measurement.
{"formula": "Ta4MoFe3", "space_group": "Pmmm", "property": "magnetic ground state among collinear orders", "method": {"name": "r²SCAN", "program": "dft", "known_error": "On metals of V to Ni other than oxides and halides in our tests, it told rightly whether a magnet has a net moment or is an antiferromagnet in 82 of 96, made strong magnets' net moments 14% too large on average, and gave moments to 13 of 22 that have no magnetic order. Its competing phases and elements may have used any of our builds. Put on one zero, their energies agreed within 0.13 meV per atom in nine of ten, but about one magnetic run in fifty ended in another state."}, "notes": ["The moments are spins alone, and a site's is that within a sphere whose radius is about 0.4 of its atom's shortest bond.", "A label such as Ta3 counts that element's sites, in the structure's order.", "The values with spin–orbit coupling rest on a further run, with no atom moved and the spins started along c. All the others leave it out.", "r²SCAN puts the magnetic metals Cr, Fe and Co too low in energy beside many of their compounds, so one that has been made can seem unstable, most of all where that element is among its competing phases.", "Plain r²SCAN's moments in the antiferromagnetic metals that we tested were about right where the measured ones are large, but 1 to 2 μB too high where those are about 2 μB or less. Plain r²SCAN also gives moments, small or large, to many metals that have no magnetic order."], "caution": "Some of these results are doubtful; see the notes after them.", "structure": {"cell": {"a": 3.134, "b": 4.379, "c": 8.705}, "sites": [["Ta", "1a", 0, 0, 0], ["Ta", "1c", 0, 0, 0.5], ["Ta", "2r", 0, 0.5, 0.2561], ["Mo", "1f", 0.5, 0.5, 0], ["Fe", "1h", 0.5, 0.5, 0.5], ["Fe", "2s", 0.5, 0, 0.2567]], "relaxed_in": "r²SCAN", "starting_structure": "a calculated one from the Alexandria database"}, "values": {"magnetic_order": "antiferromagnetic", "kind_of_order_is_decided_in_this_method": true, "net_moment_μB_per_formula_unit": 0.0, "site_moments_μB": {"Ta3": [0.06, -0.06], "Mo": [0.04, -0.04], "Fe1": [1.68, -1.68], "Fe2": [1.58, -1.58]}, "with_spin_orbit": {"sizes_of_spin_moments_μB": {"Fe": 1.61}}, "without_it_on_the_same_k_points": {"sizes_of_spin_moments_μB": {"Fe": {"from": 1.57, "to": 1.68}}}, "list_of_orders": [{"order": "the ground state's order (spins opposed in half of the Fe1–Fe2 pairs at 3.06 Å, none of the Fe1–Fe1 pairs at 3.12 Å, all of the Fe2–Fe2 pairs at 4.28 Å and all at 4.46 Å)", "energy_meV_per_magnetic_atom": -1.2}, {"order": "parallel spins", "energy_meV_per_magnetic_atom": 0}, {"order": "spins opposed in none of the Fe1–Fe2 pairs at 3.06 Å, none of the Fe1–Fe1 pairs at 3.12 Å, none of the Fe2–Fe2 pairs at 4.28 Å and all at 4.46 Å", "energy_meV_per_magnetic_atom": 13.0}, {"order": "spins opposed in all of the Fe1–Fe2 pairs at 3.06 Å, none of the Fe1–Fe1 pairs at 3.12 Å, none of the Fe2–Fe2 pairs at 4.28 Å and none at 4.46 Å", "energy_meV_per_magnetic_atom": 39}]}, "ground_state": {"method": "r²SCAN", "program": "dft", "energy_above_hull_meV_per_atom": 60}, "notes_on_the_results": {"notes": ["By their coarse meshes of k-points, the list's energies can be several meV off.", "Spins are opposed in half of the Fe1–Fe2 pairs at 3.05 Å and in none of the Fe1–Fe1 pairs at 3.13 Å. The spins form alternating (012) layers, 3.1 Å apart.", "This is the lowest state found from 25 collinear starts. The list's distances and energies, per Fe, are from rougher runs with fewer k-points, on the structure relaxed from parallel spins. With the two compared states relaxed and with the full k-points, this state lies 8.2 meV per Fe below parallel spins. The list leaves out further states, from +19.4 up.", "In its magnetic order, a distortion strains the crystal by up to 0.8% and shifts atoms by up to 0.04 Å, which is averaged out in the structure that is given."]}}